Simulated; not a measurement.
{"formula": "CsHgF3", "space_group": "Pm-3m", "property": "electronic permittivity and Born charges", "method": {"name": "HSE06 perturbation theory, with the ions held, on the structure from r²SCAN", "program": "dft", "known_error": "In our tests of HSE06 on 19 crystals without moments, the electronic permittivity was typically 2% from the measured one, and at worst 35% too low."}, "notes": ["The indices and the reflectance, at normal incidence, hold well below the gap and above the vibrations, and the polarisability is by Clausius and Mossotti's relation.", "Tensors have x along a and y in the plane of a and b, and a Born tensor is that of the atom at its site's listed position, with a row for each direction of the field.", "The structure's stability wasn't tested in HSE06.", "The values leave out spin–orbit coupling.", "The remaining notes are on the crystal's structure and ground state.", "The gap of a halide in r²SCAN is typically 25 to 35% too narrow, by our tests.", "With spin–orbit coupling a gap in r²SCAN is usually too narrow, so it needn't be nearer the real one than the gap without."], "caution": "Some of these results are doubtful; see the notes after them.", "structure": {"cell": {"a": 4.586}, "sites": [["Cs", "1a", 0, 0, 0], ["Hg", "1b", 0.5, 0.5, 0.5], ["F", "3c", 0, 0.5, 0.5]], "relaxed_in": "r²SCAN", "starting_structure": "a measured one from the Crystallography Open Database"}, "values": {"electronic_permittivity": 2.7, "refractive_index": 1.64, "principal_refractive_indices": [1.644, 1.644, 1.644], "birefringence": 0.0, "reflectance_below_the_gap": 0.059, "electronic_polarisability_Å3_per_formula_unit": 8.34, "electronic_permittivity_tensor": [[2.7, 0, 0], [0, 2.7, 0], [0, 0, 2.7]], "born_charges_e": [{"site": "Cs", "mean": 1.33}, {"site": "Hg", "mean": 2.73}, {"site": "F", "mean": -1.35, "tensor": [[-2.1, 0, 0], [0, -0.98, 0], [0, 0, -0.98]]}]}, "ground_state": {"method": "r²SCAN", "program": "dft", "energy_above_hull_meV_per_atom": 0, "magnetic_order": "none"}, "notes_on_the_results": {"notes": ["Where the gap without exact exchange is narrow or closed, as it is here, HSE06's electronic permittivity can be far off."]}, "run_times": {"this_property": ["HSE06 single point (5 atoms, 32 k-points): 4 s on 16 vCPUs (AMD EPYC).", "HSE06 DFPT permittivity and Born charges with their ground state (5 atoms, 32 k-points, further k-points of its own for the field's response): 12 s on 16 vCPUs (AMD EPYC).", "Together these used 4.3 vCPU-minutes."]}}